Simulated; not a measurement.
{"formula": "K2LaNpO6", "space_group": "Fm-3m", "property": "relaxed structure and formation energy", "method": {"name": "r²SCAN", "program": "dft", "known_error": "On compounds of Pa to Cm in our tests, with or without rVV10, it missed over 50 measured formation enthalpies by 0.07 to 0.08 eV per atom and 147 volumes by 2.2% on average."}, "notes": ["A learned potential took the relaxation's first steps, and DFT finished it. No distortion of lower symmetry was looked for, except any that an order of spins or orbitals brings, so the crystal may be unstable against one.", "The values with spin–orbit coupling rest on a further run, with no atom moved. All the others leave it out. With Pa to Cm we haven't tested the coupling's effect on the formation energy against measurement, and it can differ much between functionals and between programs.", "The hull is built from a list of measured and predicted phases of these elements, in the same method. Most of those were relaxed by a learned potential and then loosely by DFT, which in a few left the potential's cell as it was.", "In our tests the cohesive energies of Th to Cm missed by up to 1 eV per atom.", "The formation energy is relative to bcc K, double hcp La, α-Np and O₂ molecules.", "Our list of phases has no other structure of this formula, so none was compared.", "Neptunium has no stable isotope, so this crystal is radioactive.", "Where empty 5f levels set the gap, that in r²SCAN can be far narrower than a hybrid functional's, and we haven't tested it against measurement.", "With spin–orbit coupling a gap in r²SCAN is usually too narrow, so it needn't be nearer the real one than the gap without."], "structure": {"cell": {"a": 8.786}, "sites": [["K", "8c", 0.25, 0.25, 0.25], ["La", "4a", 0, 0, 0], ["Np", "4b", 0.5, 0.5, 0.5], ["O", "24e", 0.2708, 0, 0]], "relaxed_in": "r²SCAN", "before_relaxation": {"source": "a calculated one from the Alexandria database", "space_group": "Fm-3m", "cell": {"a": 8.843}, "sites": [["K", "8c", 0.25, 0.25, 0.25], ["La", "4a", 0, 0, 0], ["Np", "4b", 0.5, 0.5, 0.5], ["O", "24e", 0.2703, 0, 0]]}}, "values": {"formation_energy_eV_per_atom": -2.821, "energy_above_hull_meV_per_atom": 26, "cohesive_energy_eV_per_atom": 5.52, "band_gap_eV": 1.39, "gap_is_direct": true, "least_direct_gap_eV": 1.39, "density_g_per_cm3": 5.39, "volume_Å3_per_atom": 16.96, "magnetic_order": "none", "formation_energy_with_spin_orbit_eV_per_atom": -2.864, "band_gap_with_spin_orbit_eV": 0.99, "least_direct_gap_with_spin_orbit_eV": 1.0, "dimensions_of_bonding": 3, "is_polar": false, "nearest_neighbours_Å": {"Np–O": 2.01, "La–O": 2.38, "K–O": 3.11}, "neighbours": {"K": "12 O at 3.11 Å [KO₁₂ cuboctahedron]", "La": "6 O at 2.38 Å [LaO₆ octahedron]", "Np": "6 O at 2.01 Å [NpO₆ octahedron]", "O": "1 Np at 2.01 Å, 1 La at 2.38 Å and 4 K at 3.11 Å"}, "shortest_distances_of_other_pairs_Å": {"K–La": 3.8, "K–Np": 3.8}, "lowest_mixture_of_other_formulas": [{"formula": "K2NpO4", "space_group": "I4/mmm", "share_of_atoms": 0.583, "formation_energy_eV_per_atom": -2.722, "structure_is_from": "the Materials Project"}, {"formula": "La6NpO12", "space_group": "R-3", "share_of_atoms": 0.317, "formation_energy_eV_per_atom": -3.68, "structure_is_by_analogy": true}, {"formula": "KO2", "space_group": "P2_1/c", "share_of_atoms": 0.1, "formation_energy_eV_per_atom": -0.941, "structure_is_from": "the Materials Project"}], "energy_above_that_mixture_meV_per_atom": 26}, "notes_on_the_results": {"notes": ["Through its 6 O, La shares corners with 6 Np. Through its 6 O, Np shares corners with 6 La. That count leaves out K.", "The relaxed crystal is itself among the listed phases, one from Alexandria.", "No moments survive from a start with parallel spins.", "The band gap is direct, at Γ."]}, "run_times": {"relaxation_and_ground_state": ["The learned potential PET-OMat, first guess at the structure, which DFT may not use (10 atoms): 9 s on 4 vCPUs (AMD EPYC).", "r²SCAN single point, 4 runs (10 atoms): from 5 s (4×4×4 k-mesh) to 34 s (4×4×4 k-mesh, spin-polarised) on 4 vCPUs (Intel Xeon), summing to 57 s.", "r²SCAN relaxation (10 atoms, 4×4×4 k-mesh, 4 steps): 15 s on 4 vCPUs (Intel Xeon).", "r²SCAN single point with band energies, 2 runs (10 atoms, 4×4×4 k-mesh): 5 s (bands at 2 k-points) and 12 s (bands at 32 k-points) on 4 vCPUs (Intel Xeon).", "r²SCAN+SOC single point with band energies (10 atoms, 4×4×4 k-mesh, bands at 7 k-points): 33 s on 4 vCPUs (Intel Xeon).", "r²SCAN+SOC single point with band energies (10 atoms, 4×4×4 k-mesh, with a search for the band edges over many further k-points): 35 s on 16 vCPUs (Intel Xeon).", "Together these used 18 vCPU-minutes."]}}